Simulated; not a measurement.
{"formula": "BiCuOSe", "space_group": "P4/nmm", "property": "point defect", "of": {"defect": "O on Se's site"}, "method": {"name": "r²SCAN supercell at one k-point, searched from several starting structures in PBEsol, corrected for its size, and set against HSE06's band edges", "program": "VASP 6.6.1, with our DFT code for the band edges and the permittivity, and pydefect 0.10.1 for the correction"}, "notes": ["Charges from +2 to −2 were calculated, in a supercell of 64 atoms whose images lie 11.1 Å apart. There, at one mean-value k-point, away from Γ, VASP relaxed 16 defect structures with PBEsol, and then, with r²SCAN, the best at each charge that the defect held. A relaxation stops, often at its first step in the second functional, once it is predicted to gain under 4 meV more in the first or 8 meV in the second, and that gain is counted. One that runs out of steps may have up to 50 meV left. The size correction (after Kumagai and Oba) uses a static permittivity of 40 to 136 by axis.", "O₂ is taken as no richer than at 1000 K and 1 bar, and all else is at 0 K.", "The remaining notes are on the crystal's structure and ground state.", "The ground state's two gaps alone don't show whether spin–orbit coupling has inverted the bands.", "r²SCAN puts Cu's and Ag's filled d levels too high, so such a compound's gap is typically 0.6 to 1.1 eV too narrow, and can close.", "With spin–orbit coupling a gap in r²SCAN is usually too narrow, unless the bands are inverted, so it needn't be nearer the real one than the gap without."], "caution": "Some of these results are doubtful; see the notes after them.", "structure": {"origin_choice": 2, "cell": {"a": 3.916, "c": 9.035}, "sites": [["Bi", "2c", 0.25, 0.25, 0.3612], ["Cu", "2a", 0.75, 0.25, 0], ["O", "2b", 0.75, 0.25, 0.5], ["Se", "2c", 0.25, 0.25, 0.8276]], "relaxed_in": "r²SCAN", "starting_structure": "a calculated one from the Materials Project"}, "values": {"host_band_gap_eV": 1.13, "stable_charges": [0], "transition_levels": [], "formation_energy_with_fermi_level_at_valence_band_top_eV": {"0": 0.99, "-1": 2.41, "-2": 3.39}, "formation_energy_with_fermi_level_in_mid_gap_eV": 0.99, "growth_for_these_energies": {"favours_the_defect": "most", "chemical_potentials_from_elements_at_0_K_eV": {"O": -1.65, "Se": -0.48}, "in_equilibrium_with": ["elemental Cu", "solid Bi₂CuO₄ from the Materials Project"]}, "opposite_growth": {"chemical_potentials_from_elements_at_0_K_eV": {"O": -2.06, "Se": -0.48}, "in_equilibrium_with": ["elemental Cu", "solid Cu₃Se₂ from the Materials Project", "solid Bi₂Se₃ from the Materials Project"], "adds_to_formation_energy_eV": 0.4}}, "ground_state": {"method": "r²SCAN", "program": "our DFT code", "energy_above_hull_meV_per_atom": 0, "magnetic_order": "none"}, "notes_on_the_results": {"notes": ["Aligned by the mean electrostatic potential, HSE06's valence-band top lies 0.55 eV below r²SCAN's, and its conduction-band bottom 0.05 eV above r²SCAN's, whose gap is 0.54 eV with the supercell's settings. These values leave out spin–orbit coupling, which narrows the ground state's gap by 0.35 eV. Unless it is said below, a deep level stays put while those edges move, so its depth changes by that edge's shift.", "The defect is neutral at every Fermi level, with no level in the gap. No negative state was found to be stable in the gap (though the crossing (0/−2) lies only 0.06 eV inside the conduction band).", "At a charge of 0, it has 1 Cu at 1.95 Å and 2 Bi at 2.27 Å, where Se had 4 Cu at 2.50 Å (of which 3 Cu are now 3.33 to 3.85 Å away), and lies 0.9 Å off the site, and one Cu atom has moved 0.8 Å towards the defect's site.", "At a charge of −2 it or the atoms near it can rearrange, but the best such structure that was found misses being stable by 0.13 eV where it comes nearest: it has 1 Cu at 2.01 Å and 2 Bi at 2.23 Å, where Se had 4 Cu at 2.50 Å (of which 3 Cu are now 3.11 to 3.23 Å away), and lies 1.1 Å off the site, and one Cu atom has moved 0.9 Å towards the defect's site.", "At a charge of −1, where it isn't stable, the last carriers may be the band's own, which only so small a cell holds near the defect. An electron that might trap itself beside it wasn't sought. Only the nearest neighbours are listed, so longer bonds may be left out."], "on_the_method": {"known_error": "This sort of defect wasn't checked systematically, but donors' levels deeper than 0.1 eV were 0.4 eV from measured ones on average, and anion vacancies' 0.6 eV; formation energies were 0.5 eV off for Schottky and Frenkel pairs, nearly all in halides, and a like calculation of neutral oxygen vacancies was 0.8 eV off."}}, "run_times": {"this_property": ["Our DFT code, r²SCAN single point (8 atoms, 64 k-points): 7 s on 4 vCPUs (Intel Xeon).", "Our DFT code, r²SCAN single point (8 atoms, 256 k-points): 6 s on 4 vCPUs (Intel Xeon).", "Our DFT code, HSE06 single point with band energies (8 atoms, 147 k-points, bands at 6 k-points): 1.7 min on 16 vCPUs (Intel Xeon).", "Our DFT code, r²SCAN single point with band energies (8 atoms, 128 k-points, bands at 4 k-points): 8 s on 4 vCPUs (Intel Xeon).", "Our DFT code, r²SCAN DFPT Γ-point phonons, permittivity and Born charges with their ground state (8 atoms, 256 k-points, 1,014-point k-mesh for the density and further k-points of its own for the field's response): 2.1 min on 4 vCPUs (AMD EPYC 9R45).", "Our DFT code, r²SCAN DFPT Γ-point phonons with their ground state (8 atoms, 1,152 k-points): 6 s on one H100 GPU.", "pydefect, finite-size charge corrections, 16 runs: 1 to 3 s each on 4 vCPUs (AMD EPYC), summing to 35 s.", "Its runs, timed or not, include those on the perfect crystal, and any on an element, but not those behind its hull of competing phases."]}}